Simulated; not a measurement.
{"material": "amorphous Nb₀.₇Pr₀.₃O₁.₆N₀.₄ on GaN", "family": "amorphous insulators on GaN and silicon carbide", "design": {"channel": "GaN", "host": "Nb", "guest": "Pr", "share": 0.3, "nitrogen": 0.2}, "what": "one cell of amorphous Nb₀.₇Pr₀.₃O₁.₆N₀.₄", "formula": "Nb23Pr10N13O53", "method": "Quenched from the melt with the learned potential PET-MAD, which also gave the vibrations, and relaxed with its cell in r²SCAN (our DFT code). The gap with vibrations is from one snapshot, so its difference from the gap at rest is noisy. A gap is at Γ. It passes over one filled level for every 20 anions, and up to as many empty ones that are spread over fewer than ten atoms. The optical permittivity is from r²SCAN in VASP.", "check_against_measurements": {"summary": "Barriers for holes were compared with 18 photoemission values from three groups, mostly of simple oxides on GaN. A change of insulator within one group's values was 0.63 eV off, against 1.03 eV for predicting no change, but among the metal oxides alone it was hardly better than predicting no change. Barriers for electrons failed the same check (1.6 eV off, no better than no change), and oxynitrides, the interface's own dipole and the other properties are unchecked.", "properties": {"barrier for holes": {"bar": "missed, with an error in a change of 0.63 eV, where 0.5 was allowed and predicting no change gives 1.03", "least_change_taken_as_resolved": "0.65 eV"}}, "failed": {"barrier for electrons": "an error in a change of 1.63 eV, against a bar of 0.50 and 1.60 for predicting no change"}}, "known_limit": "Against 12 measured cases on GaN and SiC, ten of this method's conduction edges were within about 0.8 eV, as often high as low. MgO's was about 3 eV too low, and that of an oxide of Al and Ti 1.5 eV too high. So a change in the barrier for electrons between insulators was no better than predicting none. Where our DFT code holds a lanthanide's 4f shell in the core, it uses pslibrary's PAW files with an added f projector. That projector was set by agreement with VASP, so a repeat in VASP isn't wholly independent.", "caveats": ["The learned potential treated Pr as La. DFT has Pr with its 4f shell in the core, so the edges leave out any 4f levels.", "By our own rule, a cell is partly crystallised if its cations' strongest Bragg peak is over half a perfect crystal's. Glassy ones have 0.15 to 0.4 of it, and some lie between.", "The hybrid's gaps of these glasses can miss those of real films by about 2 eV either way. Silica's is 9.9 eV against a measured 8.9 (Afanas'ev and Stesmans, 2000), and MgO's barriers on GaN are 2.3 eV for holes and 0.1 for electrons, against a measured 1.2 and 2.8 (Supardan and colleagues, 2019)."], "quench_ps": 13.8, "partly_crystallised": false, "gap_ev": {"r2scan": 2.888, "hse06": 3.715, "dielectric_dependent_pbe0": 4.005, "dielectric_dependent_pbe0_with_vibrations": 3.488}, "cations": {"Nb": {"anions_around": 5.565, "median_bond_angstrom": 1.981}, "Pr": {"anions_around": 7.6, "median_bond_angstrom": 2.51}}, "largest_force_left_ev_angstrom": 0.04, "structure_from_learned_potential": {"lattice_angstrom": [[11.455, 0.0, 0.0], [0.0, 11.455, 0.0], [0.0, 0.0, 11.455]], "sites_fractional": [["O", 0.8482, 0.7663, 0.8568], ["Nb", 0.5592, 0.7686, 0.2889], ["Nb", 0.2448, 0.064, 0.0721], ["O", 0.5361, 0.9312, 0.3293], ["N", 0.2237, 0.1775, 0.2161], ["O", 0.2225, 0.5135, 0.3981], ["O", 0.5684, 0.2048, 0.2264], ["Nb", 0.5872, 0.3413, 0.6497], ["O", 0.0656, 0.3901, 0.2846], ["O", 0.7179, 0.3831, 0.7725], ["Nb", 0.2017, 0.1136, 0.4026], ["O", 0.8604, 0.9745, 0.7974], ["O", 0.8287, 0.6526, 0.0826], ["O", 0.2848, 0.12, 0.9079], ["N", 0.2576, 0.5351, 0.7519], ["Nb", 0.0923, 0.5442, 0.7422], ["O", 0.1854, 0.2792, 0.4877], ["O", 0.3169, 0.37, 0.9205], ["Nb", 0.7589, 0.072, 0.7136], ["O", 0.4667, 0.3636, 0.5505], ["O", 0.4252, 0.8837, 0.5902], ["Nb", 0.461, 0.7532, 0.981], ["O", 0.4482, 0.9186, 0.9132], ["O", 0.4209, 0.6321, 0.5652], ["Pr", 0.2243, 0.5136, 0.1728], ["O", 0.5564, 0.597, 0.2661], ["O", 0.1502, 0.0542, 0.5592], ["N", 0.3941, 0.0777, 0.1337], ["Pr", 0.8891, 0.0781, 0.989], ["O", 0.5359, 0.1428, 0.9589], ["Nb", 0.9787, 0.8488, 0.7489], ["Pr", 0.4331, 0.5093, 0.4128], ["N", 0.7291, 0.3781, 0.2942], ["O", 0.1725, 0.7198, 0.2434], ["O", 0.6409, 0.7385, 0.4352], ["O", 0.1019, 0.199, 0.7719], ["O", 0.5242, 0.2569, 0.786], ["Nb", 0.466, 0.7474, 0.6601], ["O", 0.3895, 0.7362, 0.3405], ["O", 0.8315, 0.6715, 0.6055], ["O", 0.6171, 0.7049, 0.9674], ["Pr", 0.6844, 0.5235, 0.1316], ["Nb", 0.1078, 0.4105, 0.4502], ["O", 0.9108, 0.8733, 0.0812], ["O", 0.6272, 0.7501, 0.6737], ["Nb", 0.1851, 0.0683, 0.7204], ["Nb", 0.7854, 0.7997, 0.0056], ["O", 0.7483, 0.1047, 0.3311], ["Nb", 0.7396, 0.226, 0.2274], ["Pr", 0.7288, 0.596, 0.7671], ["O", 0.8557, 0.5825, 0.3485], ["Nb", 0.9816, 0.4806, 0.9896], ["O", 0.0547, 0.5979, 0.079], ["N", 0.1082, 0.9454, 0.7923], ["Pr", 0.5794, 0.0064, 0.1284], ["O", 0.4067, 0.711, 0.8148], ["O", 0.9462, 0.8794, 0.5976], ["N", 0.3775, 0.1603, 0.3979], ["O", 0.7125, 0.9456, 0.9856], ["N", 0.0526, 0.4784, 0.6012], ["Pr", 0.5199, 0.0401, 0.5065], ["Nb", 0.646, 0.2715, 0.9103], ["O", 0.6501, 0.2009, 0.5957], ["Pr", 0.9095, 0.0359, 0.446], ["N", 0.782, 0.1844, 0.8331], ["Nb", 0.3807, 0.5132, 0.8495], ["O", 0.2399, 0.9511, 0.3496], ["Nb", 0.4578, 0.0647, 0.8362], ["Nb", 0.2884, 0.8309, 0.2486], ["O", 0.9022, 0.1924, 0.1734], ["Nb", 0.065, 0.2404, 0.1879], ["Nb", 0.7715, 0.7929, 0.5204], ["Nb", 0.8013, 0.452, 0.4241], ["N", 0.0885, 0.1548, 0.0295], ["O", 0.7276, 0.9523, 0.5628], ["N", 0.4349, 0.8098, 0.1337], ["O", 0.3556, 0.0795, 0.7008], ["Nb", 0.168, 0.2861, 0.927], ["O", 0.6062, 0.406, 0.9865], ["N", 0.0706, 0.3993, 0.8493], ["Pr", 0.9194, 0.3188, 0.703], ["N", 0.0515, 0.1421, 0.3445], ["N", 0.113, 0.3733, 0.0659], ["O", 0.5167, 0.4977, 0.7597], ["O", 0.8777, 0.1401, 0.6173], ["Nb", 0.3974, 0.2167, 0.247], ["O", 0.8642, 0.8333, 0.3899], ["O", 0.9211, 0.3546, 0.4733], ["O", 0.7195, 0.1935, 0.0585], ["O", 0.6766, 0.801, 0.179], ["O", 0.0654, 0.7094, 0.7441], ["O", 0.5888, 0.0296, 0.7423], ["O", 0.2099, 0.9096, 0.1071], ["Pr", 0.9579, 0.725, 0.2284], ["O", 0.3797, 0.6029, 0.0043], ["O", 0.9215, 0.5421, 0.8387], ["O", 0.8542, 0.4104, 0.0503], ["O", 0.3772, 0.384, 0.241], ["O", 0.6943, 0.4589, 0.5529]]}, "structure_after_r2scan": {"lattice_angstrom": [[11.467, -0.45, 0.525], [-0.45, 11.317, -0.096], [0.525, -0.096, 11.243]], "sites_fractional": [["O", 0.8449, 0.761, 0.8505], ["Nb", 0.5365, 0.7694, 0.2991], ["Nb", 0.2211, 0.0534, 0.0719], ["O", 0.5639, 0.9427, 0.3217], ["N", 0.2151, 0.1847, 0.2058], ["O", 0.2227, 0.5132, 0.3947], ["O", 0.5637, 0.2062, 0.2182], ["Nb", 0.5897, 0.3329, 0.6623], ["O", 0.072, 0.4096, 0.2792], ["O", 0.705, 0.3832, 0.8078], ["Nb", 0.2031, 0.1326, 0.4164], ["O", 0.872, 0.9752, 0.7915], ["O", 0.8443, 0.6389, 0.0554], ["O", 0.291, 0.0751, 0.9055], ["N", 0.2512, 0.5238, 0.7483], ["Nb", 0.0834, 0.5325, 0.7447], ["O", 0.2319, 0.3047, 0.4892], ["O", 0.3143, 0.3736, 0.931], ["Nb", 0.7733, 0.0639, 0.7111], ["O", 0.4843, 0.311, 0.5534], ["O", 0.4634, 0.8761, 0.5778], ["Nb", 0.4693, 0.7501, 0.9753], ["O", 0.4595, 0.9093, 0.918], ["O", 0.4546, 0.6142, 0.5447], ["Pr", 0.231, 0.5267, 0.1723], ["O", 0.5116, 0.6002, 0.2873], ["O", 0.1787, 0.0678, 0.5713], ["N", 0.36, 0.0271, 0.1528], ["Pr", 0.8899, 0.0802, 0.9781], ["O", 0.5212, 0.1401, 0.9817], ["Nb", 0.9765, 0.8359, 0.7426], ["Pr", 0.4065, 0.4481, 0.4288], ["N", 0.6997, 0.3981, 0.3252], ["O", 0.1885, 0.7254, 0.231], ["O", 0.6446, 0.7531, 0.4239], ["O", 0.1332, 0.1971, 0.7836], ["O", 0.5264, 0.2393, 0.8044], ["Nb", 0.502, 0.7389, 0.6351], ["O", 0.3738, 0.7958, 0.3604], ["O", 0.8264, 0.6407, 0.5339], ["O", 0.6186, 0.6873, 0.9551], ["Pr", 0.683, 0.5407, 0.166], ["Nb", 0.1079, 0.391, 0.4458], ["O", 0.9044, 0.8838, 0.0715], ["O", 0.6631, 0.7497, 0.6603], ["Nb", 0.2066, 0.0638, 0.7355], ["Nb", 0.7774, 0.793, 0.0148], ["O", 0.7152, 0.1491, 0.3619], ["Nb", 0.7292, 0.2537, 0.2358], ["Pr", 0.7262, 0.5936, 0.7708], ["O", 0.8568, 0.5941, 0.3018], ["Nb", 0.9571, 0.4892, 0.0024], ["O", 0.0664, 0.606, 0.0577], ["N", 0.1066, 0.9357, 0.79], ["Pr", 0.5713, 0.0042, 0.1219], ["O", 0.4351, 0.6991, 0.7965], ["O", 0.9315, 0.853, 0.5925], ["N", 0.3774, 0.1616, 0.383], ["O", 0.7104, 0.9329, 0.9819], ["N", 0.0542, 0.4535, 0.6063], ["Pr", 0.5391, 0.0619, 0.5008], ["Nb", 0.648, 0.2663, 0.9339], ["O", 0.6761, 0.2018, 0.615], ["Pr", 0.8846, 0.0697, 0.4094], ["N", 0.7812, 0.1803, 0.8348], ["Nb", 0.3718, 0.5151, 0.8397], ["O", 0.2014, 0.9674, 0.3511], ["Nb", 0.4664, 0.0615, 0.8354], ["Nb", 0.2892, 0.8629, 0.248], ["O", 0.8987, 0.1826, 0.2109], ["Nb", 0.061, 0.2528, 0.1952], ["Nb", 0.7853, 0.7977, 0.4981], ["Nb", 0.806, 0.4918, 0.428], ["N", 0.0884, 0.1613, 0.0287], ["O", 0.7394, 0.9607, 0.5455], ["N", 0.4448, 0.802, 0.1365], ["O", 0.3828, 0.0716, 0.6946], ["Nb", 0.1522, 0.3051, 0.9296], ["O", 0.6154, 0.3891, 0.0353], ["N", 0.0343, 0.3902, 0.8595], ["Pr", 0.8785, 0.332, 0.6884], ["N", 0.0606, 0.2061, 0.3828], ["N", 0.0906, 0.3848, 0.0706], ["O", 0.5141, 0.4794, 0.7527], ["O", 0.8938, 0.1424, 0.6054], ["Nb", 0.3917, 0.2084, 0.2264], ["O", 0.8782, 0.8575, 0.3627], ["O", 0.9131, 0.3866, 0.4566], ["O", 0.7288, 0.181, 0.0663], ["O", 0.6746, 0.7678, 0.171], ["O", 0.0576, 0.6957, 0.7237], ["O", 0.6, 0.0161, 0.7438], ["O", 0.1459, 0.9128, 0.1207], ["Pr", 0.9876, 0.7489, 0.1941], ["O", 0.359, 0.6095, 0.9951], ["O", 0.9058, 0.5352, 0.8387], ["O", 0.8431, 0.4, 0.0985], ["O", 0.3767, 0.376, 0.2297], ["O", 0.7154, 0.4483, 0.5933]]}, "run_times": ["r²SCAN and HSE06 on the channel's crystal in our DFT code (4 atoms): 11 s on 16 vCPUs (Intel Xeon).", "melt, quench and vibrations of the glass with PET-MAD, 6 runs (99 atoms): 1,165 to 1,308 s each on 4 vCPUs (Intel Xeon).", "r²SCAN relaxation of the glass in our DFT code, 6 runs (99 atoms): 450 to 1,407 s each on 16 vCPUs (Intel Xeon).", "levels of the glass in our DFT code, once with HSE06 and twice with dielectric-dependent PBE0, 6 runs (99 atoms): 396 to 777 s each on 16 vCPUs (Intel Xeon).", "melt and quench of the insulator on the channel with PET-MAD, 10 runs (284 atoms): 642 to 2,291 s each on 16 vCPUs (AMD EPYC, Intel Xeon).", "r²SCAN relaxation of the stack in our DFT code, 10 runs (374 atoms): 693 to 1,370 s each on 16 vCPUs (Intel Xeon)."]}